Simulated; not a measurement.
{"formula": "Ra2HfSnO6", "space_group": "Fm-3m", "property": "electric field gradients and quadrupole couplings", "method": {"name": "r²SCAN", "program": "dft", "known_error": "In our tests on 74 crystals, 83 quadrupole couplings of various elements lay typically 10% from the measured ones, and within 25% four times in five, though small ones can be far off."}, "notes": ["The gradients are for atoms at rest. Vzz is the tensor's principal value of largest size. A coupling is the size of eQVzz/h, for the isotope's tabulated quadrupole moment Q (Stone, IAEA, INDC(NDS)-0833, 2021).", "Spin–orbit coupling is left out, which can move the gradients at and beside Hf and Sn. In our tests it moved some heavy elements' by next to nothing, and Bi's in Bi₂Se₃ by over half.", "The remaining notes are on the crystal's structure and ground state.", "Nearly all the compounds of Ra from which the hull is built are copies of like elements' compounds, so a missing competing phase is likelier than usual.", "The gap in r²SCAN is typically 20 to 30% too narrow, by our tests."], "values": {"sites": {"Ra": {"Vzz_1e21_V_per_m2": 0.0}, "Hf": {"Vzz_1e21_V_per_m2": 0.0}, "Sn": {"Vzz_1e21_V_per_m2": 0.0}, "O": {"Vzz_1e21_V_per_m2": 6.27, "asymmetry": 0.0, "Vzz_axis": "along ⟨100⟩ (along its bonds to Hf and Sn)", "isotope": "17O", "quadrupole_coupling_size_MHz": 3.88, "highest_NQR_line_MHz": 1.16}}}, "structure": {"cell": {"a": 8.394}, "sites": [["Ra", "8c", 0.25, 0.25, 0.25], ["Hf", "4a", 0, 0, 0], ["Sn", "4b", 0.5, 0.5, 0.5], ["O", "24e", 0.2502, 0, 0]], "relaxed_in": "r²SCAN", "starting_structure": "a guess, made by putting other elements into another crystal's structure, with its cell estimated from like compounds, by learned potentials and a fit to DFT's volumes"}, "ground_state": {"method": "r²SCAN", "program": "dft", "energy_above_hull_meV_per_atom": 0, "magnetic_order": "none"}, "notes_on_the_results": {"notes": ["Among the atoms of O, Vzz lies along 3 different directions.", "By Löwdin's projections, O's p orbital along the axis of Vzz holds 1.57 electrons, and the two across it 1.73 each on average. These counts move charge from anions to cations, so they compare only between sites with like neighbours, and to about 0.03 electron. In our tests an imbalance of under 0.2 electron followed the gradient poorly."]}, "run_times": {"this_property": ["r²SCAN single point with electric field gradients (10 atoms, 7×7×7 k-mesh): 13 s on 4 vCPUs (Intel Xeon).", "r²SCAN single point (10 atoms, 7×7×7 k-mesh): 15 s on 4 vCPUs (Intel Xeon).", "Together these used 1.9 vCPU-minutes."]}}